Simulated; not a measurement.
{"material": "amorphous Si₉₂Ca₈ oxynitride with 28% N", "nominal_atomic_percent": {"Ca": 2.98, "N": 17.57, "O": 45.18, "Si": 34.27}, "how_its_cells_were_made": "The learned potential PET-MAD-S 1.6 cooled 6 melts of about 102 atoms (starting temperature 4000 to 4300 K) at 88 to 95 K/ps, with its pressure corrected to DFT's, to 45% of their starting temperature, and then to 300 K in a few ps. VASP, in r²SCAN+rVV10 without spin, then relaxed each glass's atoms and volume at 0 K. Springs kept the hot anions from pairing. So fast a quench leaves more disorder than a real glass has, and the composition may really crystallise or unmix.", "cell": "Number 4 of 6. One cell's values scatter about the glass's.", "atoms_in_the_cell": {"Ca": 3, "N": 18, "O": 46, "Si": 35}, "structure": {"method": "A learned potential's quench, last relaxed in r²SCAN+rVV10 by our DFT code.", "cubic_cell_side_angstrom": 11.241, "positions_angstrom": {"Ca": [[3.95, 1.31, 6.16], [7.97, 9.16, 4.84], [8.84, 4.72, 6.54]], "N": [[6.36, 4.4, 0.59], [4.77, 3.96, 2.95], [1.74, 6.8, 1.18], [4.22, 1.69, 8.87], [10.83, 3.81, 7.25], [7.31, 6.99, 11.02], [5.5, 8.87, 3.68], [8.69, 5.88, 1.45], [9.36, 5.44, 4.34], [8.73, 2.37, 6.42], [8.5, 10.7, 0.92], [7.4, 0.11, 5.19], [7.45, 9.43, 9.85], [0.84, 8.2, 9.93], [4.92, 2.47, 0.27], [2.66, 2.62, 4.58], [6.79, 8.71, 7.13], [8.1, 0.02, 7.88]], "O": [[6.14, 1.58, 7.1], [0.72, 5.94, 5.16], [6.83, 0.81, 2.51], [5.45, 7.72, 9.26], [11.1, 2.17, 0.26], [3.33, 5.17, 4.95], [2.09, 4.87, 7.21], [7.56, 4.06, 3.01], [3.11, 8.88, 11.22], [6.25, 4.88, 5.2], [2.14, 4.59, 2.72], [9.43, 8.56, 0.48], [9.93, 10.56, 9.74], [9.81, 6.63, 10.04], [7.7, 8.49, 2.37], [2.61, 7.37, 6.13], [5.57, 8.88, 0.68], [7.69, 1.94, 0.23], [5.98, 6.6, 2.08], [0.08, 1.81, 5.41], [5.1, 3.87, 7.38], [6.65, 3.03, 9.37], [3.72, 5.0, 0.67], [2.41, 1.68, 11.06], [1.27, 3.03, 9.18], [10.94, 7.15, 3.01], [0.66, 5.49, 9.23], [10.01, 7.78, 5.42], [0.91, 9.2, 5.98], [10.71, 1.0, 7.77], [2.0, 8.12, 3.69], [3.25, 9.86, 5.0], [6.16, 2.4, 4.55], [9.99, 9.68, 7.25], [10.93, 7.28, 7.7], [9.37, 1.54, 2.23], [4.87, 0.29, 4.19], [0.88, 9.04, 1.4], [6.97, 5.91, 7.56], [1.33, 4.17, 0.31], [0.64, 1.98, 2.79], [4.84, 6.58, 6.89], [3.73, 10.23, 2.22], [9.69, 9.74, 3.33], [4.39, 11.15, 10.99], [10.23, 3.92, 2.21]], "Si": [[1.22, 2.76, 10.77], [10.59, 6.52, 4.47], [4.81, 3.93, 1.2], [1.06, 7.78, 2.42], [9.0, 6.92, 0.13], [1.61, 8.23, 0.11], [8.98, 9.44, 2.0], [10.37, 2.29, 6.75], [5.52, 2.53, 8.3], [6.5, 2.93, 10.98], [2.19, 5.19, 1.19], [5.68, 5.19, 6.69], [1.12, 2.2, 4.29], [0.86, 4.28, 8.18], [4.08, 9.9, 0.68], [3.94, 1.46, 10.51], [6.11, 8.19, 2.33], [7.01, 5.85, 1.03], [6.22, 3.87, 3.89], [2.17, 5.82, 5.91], [10.86, 8.48, 6.64], [6.43, 0.86, 4.09], [10.65, 2.42, 1.81], [8.86, 9.93, 10.73], [6.38, 8.23, 10.48], [0.04, 6.96, 9.29], [9.78, 11.02, 8.17], [7.35, 9.81, 8.18], [9.03, 4.84, 2.82], [2.21, 8.62, 5.21], [7.65, 1.1, 6.52], [3.23, 4.04, 3.79], [4.34, 10.04, 3.74], [6.02, 7.34, 7.74], [8.07, 0.99, 1.48]]}}, "density": {"method": "The volume that VASP's r²SCAN+rVV10 gave after the learned potential's quench.", "known_error": "It was 4% from the measured density (root mean square) in 45 oxide glasses and dense films.", "g_per_cm3": 2.44}, "thermal_conductivity": {"method": "Calculated by the harmonic theory of Allen and Feldman, in r²SCAN+rVV10 without spin, by our plane-wave PAW DFT code. That relaxed the cell's atoms again at its volume, to 0.003 eV/Å, and found its force constants by perturbation theory, at 500 eV and Γ. They were interpolated to 4×4×4 wavevectors, with the long-ranged forces of the Born charges. A mode's diffusivity sums its couplings to the others by the heat flux, and we gave that sum's delta function a Gaussian's standard deviation of 1.5 meV, which is four spacings of the lower half of the modes. The modes have Bose–Einstein statistics, and the structure is frozen at every temperature. Anharmonicity, the long free paths of sound waves, any electrons' heat and a film's interfaces are left out.", "known_error": "It usually reads low, and it failed its check on films. For about 55 bulk oxide glasses at room temperature, it gave a median 0.8 of the measured value, and 0.65 to 1.1 for eight in ten. About a quarter of those were measured as diffusivities, which we multiplied by our own heat capacities. For 19 oxide and nitride films the median was 0.8 too, but that range was 0.5 to 1.6, and it predicted the changes between one laboratory's films no better than assuming none. In–Zn and In–Ga–Zn oxides read 0.45 to 0.75, and no oxide of Hf or Zr could be checked. Other temperatures are nearly unchecked, and the cold values can be much lower still, as Si₃N₄'s was at 100 K.", "at_300_k_w_per_m_k": 0.955, "along_x_y_and_z_at_300_k_w_per_m_k": [0.858, 0.931, 1.07], "by_temperature_w_per_m_k": {"100 K": 0.449, "150 K": 0.643, "200 K": 0.78, "250 K": 0.88, "300 K": 0.955, "400 K": 1.06, "500 K": 1.12, "600 K": 1.16}}, "dielectric_response": {"method": "Perturbation theory in r²SCAN+rVV10 by our DFT code, on a shifted 2×2×2 mesh, with the ions' part from the harmonic modes at Γ. One soft mode can dominate that part in a cell.", "known_error": "These weren't themselves checked against measurements. In 356 oxide cells both constants were a median 2% above those of a method in VASP, whose static constant erred by about 25% against measured oxides. That one was 1.6 to 1.8 times too high for five of nine films with much La or Zr, and only 0.4 to 0.6 of the four highest measured constants, those of Nb₂O₅, SrTa₂O₆, LaLuO₃ and a bismuth borate.", "electronic_dielectric_constant": 2.63, "static_dielectric_constant": 5.53, "mean_born_charges_e": {"Ca": 2.32, "N": -2.02, "O": -1.74, "Si": 3.13}}, "run_times": ["r²SCAN+rVV10 relaxation, perturbation theory with a field and Allen–Feldman sums in our DFT code (102 atoms): 440 s on 16 vCPUs (AMD EPYC)."]}